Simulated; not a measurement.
{"formula": "FeWO4", "space_group": "Pbcn", "property": "band gap", "method": {"name": "HSE06, without phonons or spin–orbit coupling, but for the values that name the coupling", "program": "dft", "known_error": "In our tests on 44 magnetic insulators of 3d metals, HSE06 missed the measured gap, mostly an edge of absorption, by 0.7 eV on average, and was usually too wide."}, "notes": ["That is with the moments along c, and is only an estimate, since a magnet's band edges may be other states in the two methods.", "Coordinates of k are in the reciprocal axes of the conventional cell.", "The remaining notes are on the crystal's structure and ground state.", "r²SCAN+U can choose the wrong magnetic order, or give one to a crystal that really has none."], "caution": "The crystal's structure or ground state is in some doubt; see the notes after the results.", "values": {"band_gap_eV": 2.0, "gap_type": "indirect", "valence_top_at": "zone-boundary point k = (0.5, 0.5, 0)", "conduction_bottom_at": "Γ", "least_direct_gap_eV": 2.03, "least_direct_gap_at": "Γ", "band_gap_with_spin_orbit_eV": 1.84, "sizes_of_the_largest_moments_within_atomic_spheres_μB": {"Fe": 3.47}}, "measured": ["Measured on FeWO4 (P2/c): ordered moment 4.75 μB (for Fe, 30 K, neutron powder diffraction).", "Measured on FeWO4 (P2/c): ordered moment 4.75 μB (for Fe, at 30 K, by neutron diffraction, on a powder)."], "structure": {"cell": {"a": 4.708, "b": 5.71, "c": 10.152}, "sites": [["Fe", "4a", 0, 0, 0], ["W", "4c", 0, 0.3715, 0.25], ["O", "8d", 0.1918, 0.2965, 0.0958], ["O", "8d", 0.2429, 0.0701, 0.3215]], "relaxed_in": "r²SCAN+U (U = 2.5 eV on Fe and 3 eV on W)", "starting_structure": "a calculated one from the Alexandria database"}, "ground_state": {"method": "r²SCAN+U", "program": "dft", "energy_above_hull_meV_per_atom": 41, "band_gap_eV": 1.69, "band_gap_with_spin_orbit_eV": 1.53, "magnetic_order": "antiferromagnetic"}, "notes_on_the_results": {"notes": ["The gap with spin–orbit coupling is HSE06's, less the 0.16 eV that the coupling takes from the gap in r²SCAN+U on this structure.", "The remaining notes are on the crystal's structure and ground state.", "The crystal lies 41 meV per atom above another structure of this formula, a measured one (COD 9008124) in space group P2/c."]}, "run_times": {"this_property": ["HSE06 single point with band energies, 2 runs (24 atoms, 24 k-points, bands at 7 k-points, spin-polarised): 83 s to 1.9 min each on 16 vCPUs (Intel Xeon).", "PBEsol+U single point, 2 runs (24 atoms, 12 k-points, spin-polarised): 25 to 29 s each on 4 vCPUs (Intel Xeon).", "PBEsol+U search for the lowest filling of the orbitals (24 atoms, 12 k-points, spin-polarised, light settings): 3.0 min on 4 vCPUs (Intel Xeon).", "Together these used 68 vCPU-minutes."]}}